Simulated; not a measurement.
{"formula": "WSeS", "space_group": "P-3m1", "property": "lattice thermal conductivity", "of": {"temperature_K": 600}, "method": {"name": "the phonons' Boltzmann equation with three-phonon, four-phonon and isotope scattering, and wave-like tunnelling between branches, on forces from r²SCAN+rVV10", "program": "The DFT code, phono3py 4.13 and FourPhonon 1.3, with our own scripts for the force constants", "known_error": "In our test of r²SCAN+rVV10 near 300 K on 14 crystals of layers or chains, and none of molecules, it was typically a factor of 1.4 from the measured value, and mostly too high."}, "notes": ["Se and S are ordered here on sites with like surroundings, over which a real sample may mix them at random. The conductivity is the ordered model's. Scattering by disorder is left out, so the disordered alloy's may be several times lower, above all where it mixes unlike masses.", "The conductivity is a mean over directions, for the perfect lattice as it is at 0 K, whether or not that survives to this temperature.", "The force constants were fitted to the forces in 90 randomly displaced supercells, with Born charges found by perturbation theory with r²SCAN.", "Across weak bonds the value is the least sure: in three layered crystals, other random supercells moved it by 11 to 24%, and the ratio of the best direction to the worst by up to 37%.", "The strongest bonds set the cubic forces' share, which says little of a loosely held atom.", "The carriers' medians are weighted by the heat that each mode carries, and that of the free path needn't be the product of the other two. These medians follow whichever modes still carry the heat, so more scattering can raise them.", "The carriers' speed along a direction is only its part that way, and the figures that name no direction are of the mean.", "Branches are counted from the lowest at each wavevector.", "The phonons' mesh has 675 wavevectors, and a listed mode's share of the heat is that of all its equivalent wavevectors together. The modes nearest Γ also stand for the longer waves that the mesh misses, so their shares, and those of the lowest frequencies, depend on the mesh.", "The grains' walls are taken to scatter every phonon.", "Wavevectors q are in the reciprocal axes of the conventional cell.", "The values leave out spin–orbit coupling.", "The remaining notes are on the crystal's structure and ground state.", "With spin–orbit coupling a gap in r²SCAN+rVV10 is usually too narrow, so it needn't be nearer the real one than the gap without."], "caution": "Some of these results are doubtful; see the notes after them.", "values": {"conductivity_W_per_m_K": 35, "conductivity_by_axis_W_per_m_K": {"a": 52, "b": 52, "c": 0.57}, "isotopically_pure_conductivity_W_per_m_K": 38, "conductivity_in_100_nm_grains_W_per_m_K": 16, "lattice_thermal_diffusivity_mm2_per_s": 17, "isochoric_heat_capacity_MJ_per_m3_K": 2.08, "heat_carriers": {"median_free_path_nm": 130, "median_speed_km_per_s": 2.7, "median_lifetime_ps": 33, "percent_of_heat_capacity_that_carries_half_the_heat": 4.6}, "heat_carriers_along_the_best_direction": {"median_speed_km_per_s": 2.3, "median_lifetime_ps": 33, "percent_of_heat_capacity_that_carries_half_the_heat": 2.9}, "heat_carriers_along_the_worst_direction": {"median_speed_km_per_s": 1.3, "median_lifetime_ps": 93, "percent_of_heat_capacity_that_carries_half_the_heat": 0.03}, "frequency_below_which_heat_is_carried_cm-1": {"50%": 94, "90%": 137}, "percent_of_heat_by_frequency_cm-1": {"0 to 60": 22, "60 to 80": 16, "80 to 100": 17, "100 to 120": 20, "120 to 140": 16, "140 to 160": 6, "over 160": 3}, "percent_of_heat_by_branch": {"1": 6, "2": 5, "3": 7, "4": 6, "5": 6, "6": 6, "7 to 36": 64}, "modes_that_carry_the_most_heat": [{"branch": 8, "at": "q = (1/15, 0, 0)", "equivalent_wavevectors": 6, "frequency_cm-1": 40, "speed_km_per_s": 4.3, "lifetime_ps": 40, "percent_of_heat": 0.9}, {"branch": 9, "at": "q = (1/15, 1/15, 1/3)", "equivalent_wavevectors": 12, "frequency_cm-1": 66, "speed_km_per_s": 4.2, "lifetime_ps": 33, "percent_of_heat": 0.9}, {"branch": 11, "at": "q = (2/15, 1/15, 0)", "equivalent_wavevectors": 12, "frequency_cm-1": 106, "speed_km_per_s": 3.8, "lifetime_ps": 37, "percent_of_heat": 0.8}, {"branch": 12, "at": "q = (2/15, 1/15, 1/3)", "equivalent_wavevectors": 12, "frequency_cm-1": 106, "speed_km_per_s": 3.7, "lifetime_ps": 38, "percent_of_heat": 0.8}, {"branch": 11, "at": "q = (2/15, 1/15, 1/3)", "equivalent_wavevectors": 12, "frequency_cm-1": 106, "speed_km_per_s": 3.8, "lifetime_ps": 37, "percent_of_heat": 0.8}, {"branch": 11, "at": "q = (2/15, 0, 0)", "equivalent_wavevectors": 6, "frequency_cm-1": 85, "speed_km_per_s": 4.5, "lifetime_ps": 59, "percent_of_heat": 0.8}, {"branch": 11, "at": "q = (0, 2/15, 1/3)", "equivalent_wavevectors": 6, "frequency_cm-1": 85, "speed_km_per_s": 4.5, "lifetime_ps": 59, "percent_of_heat": 0.8}, {"branch": 12, "at": "q = (2/15, 1/15, 0)", "equivalent_wavevectors": 12, "frequency_cm-1": 106, "speed_km_per_s": 3.7, "lifetime_ps": 38, "percent_of_heat": 0.8}], "heat_capacity_weighted_anharmonic_linewidth_percent_of_frequency": 0.4, "cubic_forces_at_classical_thermal_displacements_percent_of_harmonic": 17, "four_phonon_percent_of_heat_carrying_phonons_scattering": 9, "tunnelling_percent_of_conductivity": 0}, "structure": {"cell": {"a": 3.232, "c": 25.659}, "sites": [["W", "2d", "1/3", "2/3", 0.1207], ["W", "2d", "1/3", "2/3", 0.6293], ["Se", "2d", "1/3", "2/3", 0.3048], ["Se", "2d", "1/3", "2/3", 0.4365], ["S", "2d", "1/3", "2/3", 0.8191], ["S", "2d", "1/3", "2/3", 0.9393]], "relaxed_in": "r²SCAN+rVV10", "starting_structure": "a calculated one from the Alexandria database"}, "ground_state": {"method": "r²SCAN+rVV10", "program": "dft", "energy_above_hull_meV_per_atom": 13, "magnetic_order": "none"}, "notes_on_the_results": {"notes": ["The conductivity would be 20% higher without four-phonon scattering, and 29% lower in the relaxation-time approximation.", "Our own correction for the longest sound waves, which phono3py's mesh samples poorly, gives 2% of the conductivity.", "In its harmonic spectrum, by frozen waves, a mode at Γ or on the zone's boundary is too soft, beside the calculation's noise, to be sure of its frequency or that it's real.", "The remaining notes are on the crystal's structure and ground state.", "At its size, the gap in r²SCAN+rVV10 is typically 20 to 40% too narrow, by our tests, and can be under half the real one."]}, "run_times": {"this_property": ["Drawing of randomly displaced supercells: 1 s on 4 vCPUs (Intel Xeon).", "r²SCAN+rVV10 single point, 94 runs: from 9 s (36 atoms, 10 k-points) to 35 s (60 atoms, 10 k-points) on 16 vCPUs, summing to 25 min.", "r²SCAN DFPT permittivity and Born charges with their ground state (12 atoms, 144 k-points, 144-point k-mesh for the density and further k-points of its own for the field's response): 28 s on 16 vCPUs (AMD EPYC).", "phono3py and FourPhonon, phonon Boltzmann transport with three-phonon scattering and randomly sampled four-phonon processes, after a fit of force constants to given forces (12 atoms, 675 three-phonon q-points): 4.3 min on 16 vCPUs (Intel Xeon).", "Together these used 7.9 vCPU-hours."]}}